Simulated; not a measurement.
{"material": "amorphous SiO₂/largely crystalline HfO₂ with an oxide layer of 75% Zr and 25% Nb", "family": "dipole layers between amorphous silica and largely crystalline hafnia", "design": {"dopant": "Nb", "codopant": "Zr", "share": 75}, "added_cations_1e14_per_cm2": {"Nb": 1.81, "Zr": 5.44}, "method": "Learned potentials made this structure. NEP89 quenched the two films, and PET-MAD relaxed them, and then, with every mass set to 25 u, melted the middle of the stack at 5000 K, held it at 3200 K for 4.5 ps, cooled it to 1400 K in 9 ps and then to 100 K, and relaxed it. r²SCAN at 500 eV (PAW, Γ point, dipole correction) then relaxed it for up to 12 steps, towards 0.12 eV/Å. Atoms tagged 0 stayed where the potentials put them, and those tagged 2 moved as one body. The undoped stacks' and crystalline oxides' values were calculated beforehand in the DFT code, with the same PAW files. A threshold shift is the vacuum step of a blank, which is the same stack with a layer of HfO₂, less this stack's.", "check_against_measurements": "This method missed its check: for six elements, differences between mean shifts were 0.32 V off, where 0.25 was allowed and predicting no change gives 0.44. That supports a large change's direction, and not its size. The other quantities are unchecked. No measured shift was compared for Nb. No measured shift was compared for Zr.", "limits": "There is no silicon channel, gate metal or fixed charge, and the layer was put at the interface by hand. The potentials have no explicit long-range electrostatics. PET-MAD's energies favour large dipoles more than r²SCAN's do, so it probably exaggerates differences between layers. The slab's free faces can set its gap. The melt's height is fixed by an assumed volume for each oxide, which the added thickness mostly repeats.", "note": "This is one small glass. Its step scatters from glass to glass by 0.6 to 1.2 V, depending on the layer, so only the mean of many is a prediction. A state's shares are as the DFT code divides it among the atoms, and another division would give other shares.", "zero_of_the_shifts": "The blank only adds HfO₂ to HfO₂, which should shift nothing, yet its vacuum step lies 0.26 ± 0.05 V from that of the stack with no layer, for an unknown cause. So the zero of these shifts is unsure by about that much, and those from the blank were mostly more negative than the measured ones. This layer's mean shift is negative from the blank and positive from the stack with no layer, so the calculation doesn't show which way it moves a threshold.", "threshold_shift_of_all_cells_V": {"mean": -0.087, "standard_error": 0.065, "cells": 128, "mean_from_the_stack_with_no_layer": 0.178}, "r2SCAN": {"vacuum_step_hafnia_less_silica_eV": -0.818, "slab_gap_eV": 3.77, "highest_filled_state_shares": {"O": 0.95, "Si": 0.01, "Hf": 0.02, "Zr": 0.02, "Nb": 0.0}, "lowest_empty_state_shares": {"O": 0.34, "Si": 0.02, "Hf": 0.0, "Zr": 0.02, "Nb": 0.61}, "threshold_shift_V": 0.364, "largest_force_left_eV_per_angstrom": 0.095, "dopants": {"Nb": {"effective_coordination_number": 4.79, "oxygen_bond_angstrom": 1.95, "share_of_its_oxygens_on_Si": 0.45, "share_of_its_oxygens_on_Hf": 0.36}, "Zr": {"effective_coordination_number": 5.59, "oxygen_bond_angstrom": 2.095, "share_of_its_oxygens_on_Si": 0.36, "share_of_its_oxygens_on_Hf": 0.57}}, "Si_O_Si_bridges": 40, "oxygens_on_one_Si": 16, "O_O_bonds": 0}, "structure_from_the_learned_potentials": {"cell_angstrom": [10.5, 10.5, 30.0], "elements": "O O Si Si Si O O O Si O O Si O O Si O Si O Si Si O O O O O Si O Si O O O O Si O Si Si O O Si O O O O Si O O O O O O Si O O Si O O O O O O Si O Si O Si Si O O O Si Si O O O O O O O Hf O O Hf O Hf O Hf Hf O Hf O Hf Hf O O Hf O O O Hf O O O O O O Hf O O Hf O O Hf O O Hf O Hf O Hf O Hf Hf Hf O Hf O Hf O O O Hf O O O O O O O O O Hf O O Hf O O O O O O Zr O Zr O O O O Zr Zr O O O O O Zr O Nb Nb Zr", "tags": "1110001110011001101110100001111000000010001001111010111100111110101110002211112111212211122112112221222112211121111121111221221112121211221111121111111111111111111111111", "positions_angstrom": [[5.178, 6.39, 10.544], [10.2, 1.15, 9.87], [1.205, 7.012, 11.381], [5.177, 0.056, 7.187], [10.236, 8.836, 7.573], [8.065, 0.122, 8.886], [10.195, 1.514, 12.735], [2.02, 0.547, 10.94], [6.874, 1.586, 12.149], [1.141, 4.42, 7.967], [4.697, 5.555, 6.006], [2.229, 4.67, 13.25], [8.899, 9.93, 11.448], [2.021, 5.082, 5.602], [1.091, 3.98, 6.4], [10.106, 7.145, 11.584], [6.156, 7.347, 11.454], [6.965, 6.523, 7.15], [9.264, 10.282, 9.935], [4.851, 4.966, 9.804], [1.327, 6.398, 9.868], [5.476, 10.496, 8.75], [8.327, 6.755, 9.567], [4.266, 1.364, 6.788], [8.49, 2.088, 7.157], [3.159, 6.142, 6.132], [2.283, 10.496, 5.816], [5.502, 9.965, 10.273], [1.91, 6.079, 12.512], [1.081, 2.932, 10.388], [5.446, 3.871, 10.837], [9.384, 10.019, 6.777], [2.674, 8.983, 6.33], [4.204, 9.258, 6.908], [2.622, 1.268, 6.8], [8.585, 3.684, 6.814], [8.774, 4.814, 7.994], [2.877, 6.382, 7.72], [1.353, 1.428, 9.785], [6.706, 0.15, 6.581], [2.934, 7.616, 5.448], [1.292, 8.655, 7.162], [2.86, 10.214, 13.285], [8.154, 0.487, 7.308], [1.854, 2.555, 6.222], [7.558, 6.607, 11.882], [3.265, 4.72, 9.611], [7.309, 0.85, 13.536], [3.57, 4.049, 12.607], [9.471, 7.399, 7.38], [5.156, 3.958, 12.43], [7.084, 4.106, 6.223], [1.015, 6.951, 15.587], [3.384, 0.161, 14.765], [6.024, 0.686, 11.161], [5.575, 7.84, 12.897], [10.009, 3.853, 5.967], [5.543, 4.683, 8.37], [1.832, 8.478, 11.538], [9.377, 4.717, 10.991], [8.881, 6.267, 11.01], [4.172, 7.547, 15.584], [2.711, 9.812, 11.712], [2.164, 1.002, 8.36], [7.64, 0.336, 17.83], [2.068, 5.464, 8.783], [6.855, 1.154, 19.037], [4.069, 9.544, 10.89], [6.008, 5.025, 13.245], [8.352, 6.4, 8.012], [6.032, 5.204, 6.897], [10.206, 9.215, 9.154], [9.392, 3.271, 22.907], [1.886, 10.131, 22.288], [4.57, 1.377, 20.926], [4.944, 10.124, 14.894], [4.011, 10.394, 18.517], [6.213, 9.248, 20.174], [3.329, 8.532, 22.737], [0.935, 3.709, 13.04], [5.92, 3.414, 19.632], [0.126, 0.714, 16.846], [9.971, 8.615, 24.552], [5.919, 3.709, 21.623], [1.917, 1.536, 24.213], [3.098, 1.495, 22.55], [6.236, 5.135, 17.291], [5.045, 5.605, 21.691], [7.673, 4.912, 14.369], [4.146, 3.313, 22.703], [8.703, 1.352, 22.702], [0.409, 10.499, 20.594], [1.286, 8.833, 19.697], [6.827, 4.687, 23.447], [5.899, 10.462, 21.69], [9.517, 4.232, 15.797], [9.783, 6.965, 22.666], [7.229, 7.678, 24.478], [5.954, 6.551, 23.526], [9.191, 6.825, 17.02], [9.897, 10.106, 22.412], [1.522, 3.487, 22.413], [1.998, 8.583, 24.367], [6.866, 1.924, 22.008], [10.245, 3.591, 19.194], [0.643, 6.858, 24.127], [1.74, 6.747, 22.428], [1.833, 1.581, 20.901], [5.668, 7.377, 20.452], [0.023, 6.455, 19.241], [1.909, 4.962, 24.436], [4.776, 1.709, 18.925], [8.026, 4.3, 18.063], [0.023, 9.003, 14.115], [10.034, 5.019, 17.61], [9.018, 1.284, 17.928], [8.736, 5.175, 22.668], [9.311, 9.316, 20.169], [1.553, 3.319, 20.01], [6.047, 6.444, 18.742], [1.925, 6.878, 19.893], [3.04, 5.108, 22.728], [0.529, 3.32, 24.107], [6.691, 6.313, 15.722], [8.399, 8.474, 23.073], [9.913, 1.354, 24.395], [2.413, 9.513, 17.968], [7.954, 4.248, 21.007], [4.846, 2.346, 16.992], [7.396, 10.268, 23.071], [8.2, 2.87, 19.507], [9.933, 5.145, 24.448], [6.897, 0.673, 16.45], [5.413, 8.323, 22.29], [7.399, 6.912, 21.93], [9.391, 1.551, 20.776], [3.959, 6.698, 23.788], [4.324, 10.455, 22.975], [2.485, 5.019, 20.562], [8.795, 3.599, 13.324], [2.789, 6.342, 16.277], [3.576, 7.794, 20.753], [1.578, 4.802, 17.429], [0.705, 10.204, 24.001], [2.667, 7.418, 18.069], [4.233, 4.923, 16.908], [0.148, 9.174, 17.075], [6.698, 3.584, 15.575], [2.395, 10.23, 16.015], [3.653, 1.797, 14.896], [5.907, 8.188, 14.791], [7.936, 9.274, 17.866], [9.085, 10.216, 13.483], [1.14, 0.57, 18.605], [8.064, 2.252, 11.254], [2.967, 2.787, 18.67], [9.123, 6.352, 14.166], [5.86, 1.746, 15.216], [9.585, 8.267, 18.563], [1.141, 2.34, 16.144], [7.974, 8.805, 14.698], [2.523, 4.721, 14.866], [5.737, 2.513, 12.958], [6.417, 8.645, 10.5], [10.28, 2.857, 14.551], [9.584, 0.999, 15.138], [9.808, 7.65, 15.223], [9.886, 2.912, 11.494], [2.992, 3.25, 16.587]]}, "structure_after_r2SCAN": {"cell_angstrom": [10.5, 10.5, 30.0], "elements": "O O Si Si Si O O O Si O O Si O O Si O Si O Si Si O O O O O Si O Si O O O O Si O Si Si O O Si O O O O Si O O O O O O Si O O Si O O O O O O Si O Si O Si Si O O O Si Si O O O O O O O Hf O O Hf O Hf O Hf Hf O Hf O Hf Hf O O Hf O O O Hf O O O O O O Hf O O Hf O O Hf O O Hf O Hf O Hf O Hf Hf Hf O Hf O Hf O O O Hf O O O O O O O O O Hf O O Hf O O O O O O Zr O Zr O O O O Zr Zr O O O O O Zr O Nb Nb Zr", "tags": "1110001110011001101110100001111000000010001001111010111100111110101110002211112111212211122112112221222112211121111121111221221112121211221111121111111111111111111111111", "positions_angstrom": [[5.154, 6.308, 10.569], [10.207, 1.148, 9.837], [1.198, 6.978, 11.343], [5.177, 0.056, 7.187], [10.236, 8.836, 7.573], [8.065, 0.122, 8.886], [10.202, 1.472, 12.607], [2.023, 0.518, 10.907], [6.896, 1.496, 12.042], [1.141, 4.42, 7.967], [4.697, 5.555, 6.006], [2.255, 4.584, 13.106], [8.88, 9.873, 11.396], [2.021, 5.082, 5.602], [1.091, 3.98, 6.4], [10.101, 7.081, 11.568], [6.156, 7.258, 11.444], [6.965, 6.523, 7.15], [9.267, 10.283, 9.913], [4.836, 4.912, 9.79], [1.297, 6.409, 9.818], [5.476, 10.496, 8.75], [8.309, 6.769, 9.561], [4.266, 1.364, 6.788], [8.49, 2.088, 7.157], [3.159, 6.142, 6.132], [2.283, 10.496, 5.816], [5.487, 9.858, 10.232], [1.97, 6.02, 12.403], [1.101, 2.921, 10.344], [5.454, 3.763, 10.74], [9.384, 10.019, 6.777], [2.674, 8.983, 6.33], [4.204, 9.258, 6.908], [2.622, 1.268, 6.8], [8.585, 3.684, 6.814], [8.774, 4.814, 7.994], [2.877, 6.382, 7.72], [1.365, 1.421, 9.768], [6.706, 0.15, 6.581], [2.934, 7.616, 5.448], [1.292, 8.655, 7.162], [2.932, 10.151, 13.177], [8.154, 0.487, 7.308], [1.854, 2.555, 6.222], [7.552, 6.471, 11.871], [3.248, 4.702, 9.602], [7.384, 0.813, 13.435], [3.528, 3.872, 12.42], [9.471, 7.399, 7.38], [5.122, 3.834, 12.322], [7.084, 4.106, 6.223], [1.143, 6.806, 15.364], [3.475, 0.104, 14.632], [5.987, 0.537, 11.176], [5.615, 7.778, 12.883], [10.009, 3.853, 5.967], [5.543, 4.683, 8.37], [1.784, 8.454, 11.506], [9.372, 4.675, 10.856], [8.886, 6.214, 10.967], [4.255, 7.549, 15.549], [2.71, 9.754, 11.622], [2.164, 1.002, 8.36], [7.826, 0.198, 17.578], [2.068, 5.464, 8.783], [7.024, 1.008, 18.784], [4.029, 9.423, 10.766], [5.907, 4.939, 13.147], [8.352, 6.4, 8.012], [6.032, 5.204, 6.897], [10.206, 9.215, 9.154], [9.56, 3.122, 22.626], [2.054, 9.983, 22.007], [4.725, 1.218, 20.644], [5.019, 10.072, 14.796], [4.183, 10.246, 18.205], [6.341, 9.103, 19.88], [3.497, 8.383, 22.456], [0.925, 3.68, 12.937], [6.048, 3.292, 19.356], [0.349, 0.536, 16.573], [10.138, 8.466, 24.271], [6.091, 3.573, 21.345], [2.085, 1.388, 23.932], [3.266, 1.346, 22.269], [6.348, 4.91, 17.099], [5.204, 5.465, 21.412], [7.677, 4.905, 14.127], [4.314, 3.165, 22.422], [8.871, 1.204, 22.422], [0.576, 10.364, 20.335], [1.404, 8.681, 19.481], [6.995, 4.539, 23.167], [6.065, 10.307, 21.407], [9.624, 4.182, 15.612], [9.951, 6.816, 22.385], [7.397, 7.529, 24.197], [6.122, 6.403, 23.246], [9.298, 6.695, 16.83], [10.065, 9.958, 22.131], [1.689, 3.338, 22.133], [2.166, 8.434, 24.086], [7.053, 1.773, 21.669], [10.394, 3.434, 18.967], [0.811, 6.709, 23.846], [1.908, 6.598, 22.147], [1.991, 1.439, 20.634], [5.787, 7.237, 20.174], [0.117, 6.318, 19.062], [2.077, 4.814, 24.155], [4.945, 1.558, 18.66], [8.176, 4.128, 17.847], [0.111, 8.947, 14.004], [10.137, 4.89, 17.424], [9.22, 1.098, 17.7], [8.904, 5.026, 22.387], [9.414, 9.224, 19.921], [1.707, 3.174, 19.753], [6.213, 6.269, 18.509], [2.014, 6.715, 19.703], [3.208, 4.959, 22.447], [0.697, 3.171, 23.827], [6.756, 6.204, 15.568], [8.567, 8.326, 22.792], [10.08, 1.206, 24.114], [2.569, 9.34, 17.766], [8.116, 4.105, 20.734], [5.04, 2.338, 16.791], [7.564, 10.119, 22.79], [8.38, 2.689, 19.27], [10.101, 4.997, 24.167], [7.055, 0.577, 16.224], [5.581, 8.174, 22.009], [7.565, 6.772, 21.658], [9.587, 1.415, 20.525], [4.126, 6.55, 23.507], [4.492, 10.307, 22.694], [2.646, 4.87, 20.296], [8.806, 3.543, 13.149], [2.919, 6.234, 16.101], [3.711, 7.662, 20.484], [1.696, 4.67, 17.254], [0.872, 10.056, 23.72], [2.77, 7.254, 17.89], [4.335, 4.826, 16.71], [0.295, 8.986, 16.862], [6.865, 3.513, 15.361], [2.438, 10.172, 15.845], [3.742, 1.728, 14.764], [6.014, 8.139, 14.767], [8.069, 9.124, 17.585], [9.126, 10.118, 13.411], [1.306, 0.405, 18.362], [8.031, 2.171, 11.103], [3.116, 2.61, 18.427], [9.21, 6.27, 14.011], [5.984, 1.677, 15.039], [9.7, 8.134, 18.359], [1.242, 2.247, 15.915], [8.057, 8.713, 14.56], [2.66, 4.636, 14.692], [5.758, 2.419, 12.855], [6.405, 8.538, 10.455], [10.299, 2.777, 14.414], [9.653, 0.901, 15.002], [9.948, 7.53, 15.078], [9.854, 2.866, 11.386], [3.104, 3.156, 16.388]]}, "run_times": ["melt and quench of 2 cells with the learned potential PET-MAD, 64 runs (169 atoms): 2,537 to 5,374 s each on 4 vCPUs (AMD EPYC, Intel Xeon).", "r²SCAN relaxation, 128 runs (169 atoms): 93 to 1,081 s each on 16 vCPUs (AMD EPYC, Intel Xeon).", "HSE06 single point, 4 runs (169 atoms): 486 to 819 s each on 16 vCPUs (AMD EPYC, Intel Xeon)."]}